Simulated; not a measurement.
{"series": "Knocking atoms off bare W(110), then modified (added O: 9 in the cell, or 10.6 per nm²), along the normal", "what_changes": "the kicked atoms", "about": "These values are gathered from the members' own records, and the series may have further members that aren't given here. A pair of members is compared in the methods that have both. The methods disagree on it if two put it in opposite orders, each by more than any stated margin, and it's otherwise too close to tell if one is within that margin. Signs are counted likewise. A percentage is null where the mean size is within the margin. Agreement between methods doesn't show that they're right.", "quantities": [{"quantity": "the least kick that takes it off, in eV", "methods_and_checks": ["Molecular dynamics in r²SCAN in VASP, on few k-points, with each threshold found to within 3%. Where surfaces are compared, each has one site, chosen for its few bonds to the host, and beside a foreign atom if any is. It needn't be the easiest site. A group's atoms all get the same velocity, and the threshold for a recoil of just one of them could be quite different. A sample was searched again in other functionals. Three thresholds in r²SCAN were checked against electron-beam damage. A threshold's largest part is the energy to free an atom, which was checked by 24 elements' cohesive energies, without zero-point or spin–orbit terms. In r²SCAN those are a mean of 0.36 eV (6%) off, and the differences between elements 0.51 eV (25%), of which 94% have the right sign. The three thresholds meet the marks that were set beforehand, but those differences miss theirs, of 20%, so a comparison between elemental solids is rough."], "members": [{"member": "O from atom 60, with 3 bonds to W", "r²SCAN": 7.29}, {"member": "W from atom 51, with 13 bonds to O and W", "note": "It probably has to squeeze past another atom.", "r²SCAN": 17.5}, {"member": "WO from atom 51, with 14 bonds to O and W", "note": "W leaves. It probably has to squeeze past another atom. Its own record lists doubts.", "r²SCAN": 16.9}]}, {"quantity": "the frozen removal energy, in eV", "methods_and_checks": ["In VASP, on few k-points. The energy to take the kicked atoms far away with every atom frozen, theirs and the slab's, as single points on the r²SCAN structure. The slab and the free atoms are each neutral, and each the lowest that a few starting spins led to. The other methods start from r²SCAN's electronic states, and only rVV10 has long-range dispersion. Nothing relaxes, so it's more than a desorption energy. It can't be measured."], "members": [{"member": "O from atom 60, with 3 bonds to W", "r²SCAN": 7.08, "r²SCAN+rVV10": 7.2, "PBEsol": 7.66, "RPBE": 6.56}, {"member": "W from atom 51, with 13 bonds to O and W", "r²SCAN": 12.62, "r²SCAN+rVV10": 13.04, "PBEsol": 13.78, "RPBE": 11.36}, {"member": "WO from atom 51, with 14 bonds to O and W", "note": "Its own record lists doubts.", "r²SCAN": 13.99, "r²SCAN+rVV10": 14.52, "PBEsol": 14.92, "RPBE": 12.01}], "agreement": {"margin": 0.1, "all methods": {"on_each_member's_sign": {"agree": 3, "disagree": 0}, "on_each_pair's_order": {"agree": 3, "disagree": 0}}, "r²SCAN+rVV10 against r²SCAN": {"on_each_member's_sign": {"agree": 3, "disagree": 0}, "on_each_pair's_order": {"agree": 3, "disagree": 0}, "mean_difference": 0.357, "mean_absolute_difference_as_percent_of_the_mean_size": 3.2, "mean_absolute_difference_in_changes_between_members_as_percent_of_their_mean_size": 5.9}, "PBEsol against r²SCAN": {"on_each_member's_sign": {"agree": 3, "disagree": 0}, "on_each_pair's_order": {"agree": 3, "disagree": 0}, "mean_difference": 0.89, "mean_absolute_difference_as_percent_of_the_mean_size": 7.9, "mean_absolute_difference_in_changes_between_members_as_percent_of_their_mean_size": 8.4}, "RPBE against r²SCAN": {"on_each_member's_sign": {"agree": 3, "disagree": 0}, "on_each_pair's_order": {"agree": 3, "disagree": 0}, "mean_difference": -1.25, "mean_absolute_difference_as_percent_of_the_mean_size": 11.2, "mean_absolute_difference_in_changes_between_members_as_percent_of_their_mean_size": 21.1}}}]}